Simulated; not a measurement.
{"property": "core-level binding energies and their shifts (XPS)", "surface": "β-Si₃N₄(0001) with 6.0 NH₂ and 6.0 NH per nm²", "species": "GeCl4 (germanium tetrachloride), adsorbed whole. Its Ge is bonded to 1 N of the surface. It accepts 2 hydrogen bonds. Within the slab 1 N–H bond opened and 1 N–H bond formed.", "structure_from": "r²SCAN+rVV10 in our DFT code relaxed it, after a search with a learned potential. It's a structure in which the adsorbate stays whole, but not the lowest.", "series": ["Core levels after adsorption of the compounds MCl4 on β-Si₃N₄(0001) with 6.0 NH₂ and 6.0 NH per nm², changing the central atom M", "Core levels after adsorption of GeCl4 on the metals, nitrides and oxides that meet in selective deposition, changing the surface"], "slab": "The slab was cut from the bulk crystal, with five atomic planes. Its lowest layers are held at the bulk's places, and their cut bonds are capped with H. Its top was annealed with the learned potential PET-MAD-S 1.6, and r²SCAN+rVV10 then chose among several forms. Here its cell has 45 Si, 69 N, 45 H, Ge and 4 Cl in all, on 1.50 nm², which makes 0.67 of the added species per nm². The crystal's own narrow channels run straight through the slab, to its held back.", "definition": "A binding energy is the energy that takes one electron out of that atom's core shell, with the other electrons relaxed and the nuclei held, as in the main line of an X-ray photoelectron spectrum (XPS). It counts from the clean face's vacuum level, with the substrate's own lines held where they are on the clean face, as spectra are aligned in practice. A measured spectrum counts from the sample's Fermi level, and so lies several eV lower, so it's the distances between the lines here, the substrate's included, that compare with one. A shift is this line less the other, so that a positive one is a higher binding energy. Its initial-state part is the change in the depth of the shell's Kohn–Sham level without a hole, and its final-state part is the rest, which is negative where the hole is better screened. Satellites, multiplets and vibrations are left out.", "method": "Plane-wave PAW DFT in VASP 6.6.1, in r²SCAN, HSE06 and PBEsol, all on that one structure, with a cutoff of 450 eV, real-space projectors, Gaussian smearing of 0.05 eV, the Γ point, and the Coulomb kernel cut off across the vacuum. The PAW files are Si_GW, N_GW, H, Ge_d and Cl_GW. Each energy is the difference of two self-consistent total energies, with and without the hole (ΔSCF). The hole is spherical and has no spin, and the rest of the core is frozen. The runs have no spin. The electron leaves the slab. Our own classical correction turns the thin slab, with a hole in every cell, into a thick solid with one hole. It treats the hole as a charge in a layered dielectric (after Komsa and Pasquarello, Phys. Rev. Lett. 110, 095505, 2013), whose permittivity is the slab's own answer to a field in r²SCAN. With a hole the bands' fillings are held, with few or no empty bands, so VASP's warnings of too few bands and of their order are expected. The energy is minimised until a step gains under 3 meV, or for at most 16 steps (twice, if those still gain over 30), in PBEsol from the ground state's orbitals, and then in each other functional from the last one's. That aims at the state which grows out of the ground state, though where the hole pulls an empty level down, electrons can drift into it. Ge's 3d shell is in the valence, so a hole in its 3p shell stands in for one in 3d. Charges are Bader's, from critic2, and count the hole's own. They're only a rough guide to a shift, since a hole makes its atom's basin swell, and the border between two atoms of one element moves easily. So a species' gain of Bader electrons overstates what the hole draws from the slab, most of all where its atom is bonded to the surface. A bond here is a distance within about 0.4 Å of the sum of two covalent radii.", "scale": "The calculation gives only differences, so each functional is made to match one measured line of each element, which no shift depends on: Ge 3d5/2 at 36.85 eV in GeH4 gas (our estimate from the unresolved doublet's 36.9 eV in Perry and Jolly, 1973, on a later calibration); Cl 2p3/2 at 207.39 eV in HCl gas (as given by Beach, 1985); N 1s at 405.52 eV in NH3 gas (as given by Jana and Herbert, 2023); Si 2p3/2 at 107.1 eV in SiH4 gas (our estimate from the 107.3 eV that Ozaki et al., 2016 give for Si 2p, which we take for the doublet's centre).", "known_errors": "Our lab check was on OH, water and small molecules on oxides, half of them on TiO₂. r²SCAN missed 14 measured shifts between two lines of one element in one sample by 0.30 eV on average, or 11% of their mean size (HSE06 by 0.31 eV and PBEsol by 0.29 eV), and by 1.1 at most, and had the right sign in 14 of the 14 of 0.2 eV or more. It missed 4 distances between lines of unlike elements by 0.34 eV on average, or 0.16% (HSE06 by 0.26 eV and PBEsol by 0.53 eV), and by 0.5 at most. That met our own marks. It had no case like this one, with such a species on this sort of substrate, so these values' errors may be larger. On the molecules by which we chose the PAW files, r²SCAN's shifts differed on average from those of all-electron PySCF, whose whole core relaxes, by 0.04 eV for Ge (1%; 5 molecules; 0.10 eV in the final-state part alone), 0.09 eV for Cl (3%; 7 molecules; 0.03 eV in the final-state part alone), 0.04 eV for N (1%; 8 molecules; 0.02 eV in the final-state part alone) and 0.18 eV for Si (7%; 6 molecules; 0.11 eV in the final-state part alone). In tests on a few insulators and semiconductors, a line moved by 0.03 eV on average and 0.16 at most with the holes twice as far apart, at the same coverage (21 holes, in PBEsol); by 0.03 eV on average and 0.10 at most with a thicker slab (9 holes, in PBEsol); by 0.01 eV on average and 0.08 at most with a finer k-mesh (15 holes, in PBEsol); by 0.03 eV on average and 0.13 at most with a cutoff of 600 eV and exact projectors (9 holes, in r²SCAN). Between our thin slabs of one compound, the distance of the substrate's own lines from each other varies by up to about 0.4 eV (0.7 in SrTiO₃). No shift of a surface species from a free molecule was checked against measurements, and such a one also has the error of the face's vacuum level. The lines are for this coverage, and include the field of the species in the other cells. In three PBEsol tests outside metals, a quarter of the coverage moved a line by 0.14 to 0.37 eV, or 14 to 27% of the species' change to the vacuum level. A line also depends on its structure: bonds 0.02 Å shorter moved one molecule's Hf 4f by 0.22 eV.", "substrate": {"about": "Its own lines are of a hole on one atom near the clean slab's middle, which is only 4 Å under its outermost atoms, moved by their initial-state shifts to the mean of that element's atoms there.", "binding_energy_eV": {"Si 2p3/2": {"r²SCAN": 104.67, "HSE06": 104.68, "PBEsol": 104.55}, "N 1s": {"r²SCAN": 400.42, "HSE06": 400.44, "PBEsol": 400.55}}, "standard_deviation_of_those_atoms'_levels_in_r²SCAN_eV": {"Si": 0.05, "N": 0.1}, "electronic_permittivity_in_the_slab's_middle_in_r²SCAN": 4.0, "change_of_the_vacuum_level_from_the_clean_face's_in_r²SCAN_eV": 1.85}, "lines": [{"line": "Ge 3d5/2", "atom": "Ge1", "which_is": "Ge in GeCl4, bonded to 4 Cl, and to N of the surface", "atoms_like_it_with_itself": 1, "bond_lengths_ang": {"Cl": [2.18, 2.19, 2.29, 2.37], "surface N": [1.85]}, "height_over_the_clean_face's_outermost_heavy_atom_ang": 1.8, "binding_energy_eV": {"r²SCAN": 35.41, "HSE06": 35.52, "PBEsol": 35.28}, "shifts": [{"from": "free GeCl4's Ge bonded to 4 Cl", "eV": {"r²SCAN": -4.01, "HSE06": -4.0, "PBEsol": -3.98}, "initial-state_part_in_r²SCAN_eV": -2.8, "final-state_part_in_r²SCAN_eV": -1.21}], "in_r²SCAN": {"bader_charge_without_and_with_the_hole_e": [1.98, 1.99], "species'_gain_of_bader_electrons_with_the_hole": 0.27, "correction_for_the_hole's_images_already_included_eV": 2.36}}, {"line": "Cl 2p3/2", "atom": "Cl2", "which_is": "Cl in GeCl4, bonded to Ge", "atoms_like_it_with_itself": 2, "bond_lengths_ang": {"Ge": [2.37]}, "height_over_the_clean_face's_outermost_heavy_atom_ang": 1.7, "binding_energy_eV": {"r²SCAN": 201.59, "HSE06": 201.53, "PBEsol": 201.67}, "shifts": [{"from": "free GeCl4's Cl bonded to Ge", "eV": {"r²SCAN": -4.94, "HSE06": -5.0, "PBEsol": -4.84}, "initial-state_part_in_r²SCAN_eV": -3.67, "final-state_part_in_r²SCAN_eV": -1.27}], "in_r²SCAN": {"bader_charge_without_and_with_the_hole_e": [-0.65, 0.04], "species'_gain_of_bader_electrons_with_the_hole": 0.16, "range_of_the_like_atoms'_initial-state_shifts_from_this_one_eV": [0.0, 0.34], "correction_for_the_hole's_images_already_included_eV": 2.35}}, {"line": "Cl 2p3/2", "atom": "Cl3", "which_is": "Cl in GeCl4, bonded to Ge", "atoms_like_it_with_itself": 2, "bond_lengths_ang": {"Ge": [2.19]}, "height_over_the_clean_face's_outermost_heavy_atom_ang": 2.8, "binding_energy_eV": {"r²SCAN": 202.57, "HSE06": 202.57, "PBEsol": 202.6}, "shifts": [{"from": "free GeCl4's Cl bonded to Ge", "eV": {"r²SCAN": -3.95, "HSE06": -3.96, "PBEsol": -3.91}, "initial-state_part_in_r²SCAN_eV": -2.75, "final-state_part_in_r²SCAN_eV": -1.2}], "in_r²SCAN": {"bader_charge_without_and_with_the_hole_e": [-0.54, 0.1], "species'_gain_of_bader_electrons_with_the_hole": 0.18, "correction_for_the_hole's_images_already_included_eV": 2.43}}, {"line": "N 1s", "atom": "N4", "which_is": "surface N bonded to H and Si, and to Ge of the species", "atoms_like_it_with_itself": 1, "bond_lengths_ang": {"H": [1.02], "Si": [1.74], "species Ge": [1.85]}, "hydrogen_bonds": ["accepted from N, 1.77 Å from the H"], "height_over_the_clean_face's_outermost_heavy_atom_ang": -0.1, "binding_energy_eV": {"r²SCAN": 401.31, "HSE06": 401.33, "PBEsol": 401.4}, "shifts": [{"from": "the substrate's own line", "eV": {"r²SCAN": 0.89, "HSE06": 0.9, "PBEsol": 0.85}, "initial-state_part_in_r²SCAN_eV": 0.79, "final-state_part_in_r²SCAN_eV": 0.1}], "in_r²SCAN": {"bader_charge_without_and_with_the_hole_e": [-1.71, -1.45], "correction_for_the_hole's_images_already_included_eV": 2.19}}, {"line": "N 1s", "atom": "N5", "which_is": "surface N bonded to 2 H and 2 Si", "atoms_like_it_with_itself": 1, "bond_lengths_ang": {"H": [1.05, 1.05], "Si": [1.81, 1.82]}, "hydrogen_bonds": ["donated to N, 1.97 Å from the H", "donated to N, 1.77 Å from the H"], "height_over_the_clean_face's_outermost_heavy_atom_ang": -1.4, "binding_energy_eV": {"r²SCAN": 402.89, "HSE06": 402.94, "PBEsol": 402.83}, "shifts": [{"from": "the substrate's own line", "eV": {"r²SCAN": 2.47, "HSE06": 2.5, "PBEsol": 2.28}, "initial-state_part_in_r²SCAN_eV": 1.97, "final-state_part_in_r²SCAN_eV": 0.5}], "in_r²SCAN": {"bader_charge_without_and_with_the_hole_e": [-1.85, -1.56], "correction_for_the_hole's_images_already_included_eV": 2.03}}], "agreement_of_the_functionals": {"shifts_whose_sign_they_agree_on": 5, "shifts_whose_sign_they_disagree_on": 0, "their_mean_span": "0.10 eV, or 3% of the shifts' mean size"}, "clean_face's_top_atoms'_binding_energies_in_r²SCAN_eV": ["N bonded to 2 H and Si, 0.0 Å deep: 402.16", "N bonded to H and 2 Si, 1.5 Å deep: 400.95", "N bonded to 3 Si, 1.2 Å deep: 400.59", "N bonded to 3 Si, 2.9 Å deep: 400.64"], "structure": {"about": "In Å, with z along the outward normal. The atoms with lines are numbered, and the rest of the species and the slab's nearest atoms follow.", "cell_ang": [[13.158, 0.0, 0.0], [-6.579, 11.395, 0.0], [0.0, 0.0, 22.0]], "atoms": ["Ge1 0.00 0.00 0.00", "Cl2 2.13 -1.05 -0.07", "Cl3 0.93 1.68 1.05", "N4 0.02 -0.11 -1.84", "N5 0.12 -2.43 -3.22", "Cl -0.79 -1.73 1.08", "Cl -2.03 1.05 0.12", "H 0.99 -0.37 -2.01", "H 0.97 -2.69 -2.67", "H -0.30 -1.69 -2.59", "Si -0.53 0.88 -3.16", "Si 0.63 -1.53 -4.70", "Si -0.98 -3.88 -3.19", "H -3.42 -0.03 -1.48", "H -1.60 3.23 -0.97", "H 1.76 3.26 -0.92", "N 0.13 -5.16 -3.05", "H -2.61 1.63 -2.52", "N -1.86 -3.73 -4.65", "H 2.64 0.60 -2.41", "N 2.33 -1.36 -4.55", "N -0.12 0.01 -4.63", "N 0.12 2.45 -3.06", "N -1.91 -3.81 -1.77", "N -2.22 1.04 -3.25", "N 0.12 -2.38 -6.11", "N 2.19 -3.98 -1.82", "H -1.41 -3.93 -0.90", "Si 1.84 -4.95 -3.19", "H 5.01 -0.63 -0.99", "H 4.26 0.79 -1.38"]}, "run_times": ["the ground state of a slab in VASP, in PBEsol and then r²SCAN and then HSE06, with its answer to a field (164 atoms): 1,321 s on 16 vCPUs (AMD EPYC).", "a core hole of a slab in VASP, in PBEsol and then r²SCAN and then HSE06, 5 runs (164 atoms): 761 to 1,280 s each on 16 vCPUs (AMD EPYC, Intel Xeon)."]}